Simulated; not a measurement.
{"formula": "C6H16Cl2N2", "space_group": "P2_1/c", "property": "Bader charges", "method": {"name": "r²SCAN+rVV10, with Bader's analysis of the density", "program": "our DFT code", "known_error": "In our tests on over 100 crystals, our DFT code's and VASP's mean charges of an element differed by 0.01 e in the median, and by about 0.3 e at most, in perchlorates, where our DFT code's match a calculation with all the electrons."}, "notes": ["Sites are numbered by element in the order of the structure's list, and are given only where an element's atoms differ by 0.05 e or more.", "A Bader charge is not an oxidation state: in a salt it's usually smaller, and in an alloy it also counts how the atoms share the space.", "Our own script averages the atoms' charges, and gives any maximum of the density on a bond between two like atoms of a non-metal or metalloid to those atoms.", "The remaining notes are on the crystal's structure and ground state.", "In a crystal of molecules, the gap in r²SCAN+rVV10 was typically 35 to 45% narrower than by G₀W₀ in our tests."], "structure": {"cell": {"a": 5.194, "b": 14.756, "c": 7.364, "beta": 123.01}, "sites": [["C", "4e", 0.1667, 0.0847, 0.0888], ["C", "4e", 0.1821, 0.5824, 0.5362], ["C", "4e", 0.3059, 0.5052, 0.7004], ["H", "4e", 0.2021, 0.2213, 0.1816], ["H", "4e", 0.2069, 0.1493, 0.3573], ["H", "4e", 0.2372, 0.1019, -0.0226], ["H", "4e", 0.2507, 0.5728, 0.4205], ["H", "4e", 0.2448, 0.5179, 0.8192], ["H", "4e", 0.2782, 0.6468, 0.6191], ["H", "4e", 0.5227, 0.1596, 0.3473], ["H", "4e", 0.4436, 0.0031, 0.7121], ["N", "4e", 0.284, 0.1583, 0.2543], ["Cl", "4e", 0.0095, 0.1517, 0.5438]], "relaxed_in": "r²SCAN+rVV10", "starting_structure": "a measured one from the Crystallography Open Database"}, "values": {"mean_charges_e": {"C": 0.11, "H": 0.2, "N": -1.16, "Cl": -0.76}, "charges_of_unlike_sites_e": {"C1": 0.31, "C2": 0.01, "C3": 0.0, "H1": 0.48, "H2": 0.48, "H3": 0.05, "H4": 0.01, "H5": 0.03, "H6": 0.03, "H7": 0.48, "H8": 0.04}, "mean_basin_volumes_Å3": {"C": 7.7, "H": 5.2, "N": 13.6, "Cl": 36.2}}, "ground_state": {"method": "r²SCAN+rVV10", "program": "our DFT code", "energy_above_hull_meV_per_atom": 62, "magnetic_order": "none"}, "notes_on_the_results": {"notes": ["The basins leave out 3% of the cell, where the density is under 0.001 electrons per bohr³."]}, "run_times": {"this_property": ["Our DFT code, r²SCAN+rVV10 single point with Bader charges (52 atoms, 80 k-points): 18 s on 16 vCPUs (AMD EPYC)."]}}